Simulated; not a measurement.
{"fragment": "Si2H6", "formula": "Si2H6", "covered_by": "I*, 6 in the cell, or 5.3 a nm²", "face": "Mo(110)", "about": "Part of a network of reactions for the thermal atomic layer deposition of Mo on itself. The slab was cut from the crystal at rev-vdW-DF2's lattice (a = 3.149 Å), and is 6.7 Å thick, with its lowest 50% of atoms held. In rev-vdW-DF2's tests of this slab with Cl, CO and an adatom, a finer k-mesh than the energies' moved an energy of adsorption by up to 0.03 eV (1.5%), a wider cell (where the site was the same) by 0.02 eV (0.8%), and more held layers by 0.02 eV (0.9%), where the percentages are of those energies' mean size. ", "method": "Plane-wave PAW DFT in our DFT code. rev-vdW-DF2 made the structures and vibrations, from starts that learned potentials proposed, and r²SCAN+rVV10, optB88-vdW and RPBE are single points on those structures. optB88-vdW is close kin to rev-vdW-DF2, so their agreement shows little. RPBE has no dispersion, so it binds large fragments too weakly, to the slab and to each other. A star marks what is adsorbed. Energies are electronic, with no zero-point energy unless they say so. PET-MAD ran with D3 dispersion. The slab is Mo64, with its lowest 32 atoms held, in a cell of 1.12 nm² by 27.5 Å, with a dipole correction. Its k-mesh is 2×2 shifted for structures and 3×3 for energies, which are extrapolated from a Gaussian smearing of 0.2 eV. Each energy had a search for lower electronic states. rev-vdW-DF2's also tested for a magnet, and the other methods have spin only where it found one. In a bond or a structure the slab's atoms are marked (s) and the layer's (l), and z is from the slab's highest atom under the layer alone. Atoms count as bonded within 1.22 times the sum of their covalent radii plus 0.1 Å, and hollows of different stacking aren't told apart. Wavenumbers are with the slab held still, so by the reduced mass the stretch of a bond to one of its atoms is too low, by up to about half where that atom is much the lighter. The layer is held still too, so the stretch of a heavy atom's bond to one of its light atoms can be several times too low. The layer's copies are spectators, and whatever the equation names is added to them. Every structure has that same count, which stay whole on the slab but are arranged anew, and its energy is taken against the layer alone, as its own search arranged it, which needn't be the lowest way. What is added can squeeze the spectators into the rest of a small cell, which can cost more than on a wide face at this coverage. Only a metal atom that is added, bare or in a complex, may bond to spectators, and not if one of its ligands is their like. Any other bond to one counts as another species, and so as another step. Whether such a layer would form, or last at a process's temperature, isn't tested here.", "the_layer_alone_in_rev-vdW-DF2": {"copies_by_their_bonds": {"I to 3 Mo": 6}}, "known_errors": ["Against 9 binding energies of H, O and small molecules on Ru, Rh and Ir, derived from measurements, the mean absolute error was 0.33 eV (29% of the mean size) in rev-vdW-DF2, 0.49 (43%) in r²SCAN+rVV10, 0.33 (29%) in optB88-vdW and 0.29 (25%) in RPBE. In rev-vdW-DF2, all of them were too strong. RPBE's error is mostly that of NH₃ and two alkanes, which it binds too weakly or not at all. In rev-vdW-DF2, 7 differences between them of over 0.2 eV (0.61 on average) were 25% off, and 100% had the right sign. So rev-vdW-DF2 missed our pass mark (0.2 eV and 25%, with differences under 50% off and 85% right in sign). Trends between faces are barely tested. No measured case had a halogen, a precursor or a large ligand, or was on Mo or a compound.", "That check is of clean faces. Among spectators only two values were checked, water's binding among O on Ru and CO's barrier to burning among O on Rh (with 0.44 of a layer, against the measured 0.5), and the mean absolute error was 0.18 eV (20% of the mean size) in rev-vdW-DF2, 0.33 (37%) in r²SCAN+rVV10, 0.18 (21%) in optB88-vdW and 0.27 (30%) in RPBE. These are too few for a pass.", "A lower arrangement may exist. A fragment that is no step's reactant has seldom had such a start.", "Of 161 random states and tops on covered faces, a search twice as long from another seed found one lower by over 0.1 eV for 29 (18%), by 1.12 eV at most, and only a higher one for 25. It found one for 1 of the 2 that had none.", "In 14 random cases with no spin in the narrower cells, VASP's r²SCAN+rVV10 gave the saddles' heights over their two ends within 0.008 eV of this program's on average (1.0% of their mean size), and 0.04 eV at worst."], "search": "The learned potential PET-MAD relaxed 56 starts, and then 32 changes to the lowest. The starts brought the free molecule down onto the layer or into a hole in it, so a lower form may lie behind a barrier. Some were set aside, as it broke up (32 starts); it bonded to a spectator (1 start). Another learned potential relaxed the lowest again. DFT relaxed 5 of the proposed structures.", "reaction": "Si2H6(g) → Si2H6*", "its_energy_eV": {"covered": {"rev-vdW-DF2": -0.28, "r²SCAN+rVV10": -0.28, "optB88-vdW": -0.39, "RPBE": 0.16, "range": "0.55 eV, 198% of their mean size (0.11 eV without RPBE)", "signs": "differ, but only by RPBE's"}}, "in_rev-vdW-DF2": {"bonded": "it lies clear of the slab", "bonds_to_the_slab_Å": "none, and the nearest contact is 4.53 Å", "own_bonds_Å": {"Si1–H2": 1.5, "Si1–H3": 1.49, "Si1–H4": 1.5, "Si1–Si5": 2.35, "Si5–H6": 1.5, "Si5–H7": 1.5, "Si5–H8": 1.49}, "bader_charge_e": -0.02, "bader_charges_e": {"Si1": 1.93, "H2": -0.65, "H3": -0.65, "H4": -0.65, "Si5": 1.94, "H6": -0.65, "H7": -0.65, "H8": -0.65}, "work_function_eV": {"the_layer_alone": 4.17, "with_it": 4.26}, "wavenumbers_cm-1": "28 40 47 60 72 112 163 362 371 415 605 606 809 884 907 909 922 923 2137 2145 2148 2149 2156 2160", "to_the_nearest_spectators_Å": ["H3–I(l) 3.49", "H8–I(l) 3.63", "Si1–I(l) 3.98"], "structure_Å": "Si1 0.00 0.00 5.51; H2 1.17 0.92 5.59; H3 0.15 -0.85 4.29; H4 0.01 -0.89 6.71; Si5 -2.00 1.23 5.47; H6 -2.05 2.13 6.66; H7 -3.18 0.31 5.51; H8 -2.10 2.08 4.24; I(l) 1.17 -3.50 2.28; I(l) -4.68 3.70 2.26; I(l) 0.68 2.13 2.22"}, "notes": ["On the clean face it relaxed to SiH3SiH2* + H*."], "doubts": ["Some of these results are doubtful; see the notes after them."], "notes_on_the_results": {"doubts": ["In rev-vdW-DF2 3 of 5 starts of Si2H6* didn't stay as they were. The lowest of those became SiH3SiH2* + H*, 1.22 eV below the given state, which may be short-lived.", "On PET-MAD 33 of 56 starts of Si2H6* broke up, so it may split where it reaches the slab, as most of those starts put it in a ready hole in the layer. Its state is only the lowest that stayed whole."]}, "run_times": ["a search for a fragment's layers with the learned potential PET-MAD (74 atoms): 528 s on 16 vCPUs (AMD EPYC).", "anneals by molecular dynamics, and relaxations with a learned potential, and not DFT (70 atoms): 91 s on one shared H100.", "relaxations with a learned potential, and not DFT, 2 runs (70 to 78 atoms): 1 to 2 s each on one shared H100.", "rev-vdW-DF2 relaxation of a slab in our DFT code, 9 runs (70 to 78 atoms): 46 to 487 s each on 16 vCPUs (AMD EPYC, Intel Xeon).", "rev-vdW-DF2 single point on a slab in our DFT code, with a search for lower electronic states, 5 runs (70 to 78 atoms): 26 to 761 s each on 16 vCPUs (AMD EPYC, Intel Xeon).", "a search for a fragment's poses with the learned potential PET-MAD (72 atoms): 119 s on 16 vCPUs (AMD EPYC).", "a search for a fragment's poses among spectators with the learned potential PET-MAD (78 atoms): 385 s on 16 vCPUs (Intel Xeon).", "r²SCAN+rVV10 single point on a slab in our DFT code, with a search for lower electronic states, 3 runs (70 to 78 atoms): 171 to 526 s each on 16 vCPUs (AMD EPYC, Intel Xeon).", "optB88-vdW single point on a slab in our DFT code, with a search for lower electronic states, 3 runs (70 to 78 atoms): 52 to 146 s each on 16 vCPUs (AMD EPYC).", "RPBE single point on a slab in our DFT code, with a search for lower electronic states, 3 runs (70 to 78 atoms): 98 to 213 s each on 16 vCPUs (Intel Xeon).", "rev-vdW-DF2 force constants of an adsorbate by finite differences in our DFT code, 2 runs (78 atoms): 336 to 541 s each on 16 vCPUs (AMD EPYC, Intel Xeon).", "rev-vdW-DF2 relaxation with a molecule's height held in our DFT code, with the learned potential PET-MAD choosing the steps, 2 runs (78 atoms): 121 to 507 s each on 16 vCPUs (AMD EPYC, Intel Xeon)."]}